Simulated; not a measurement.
{"reaction": "ZnCl(OSiH3) → Zn(OSiH3) + Cl", "what": "Loss of Cl from chloro(siloxo)zinc as a radical, in the gas", "ligands": {"OSiH3": "siloxo"}, "about": "Each species is calculated as one uncharged molecule in vacuum, in its lowest form found, whatever its form in a real solid, liquid or vapour. Molecules are chosen to fill series, and some have never been made.", "series": ["Loss of Cl from ZnClZ as a radical, in the gas"], "method": {"program": "The DFT code, in Gaussian basis sets, with all electrons and scalar relativity (X2C).", "structures": "Shapes, conformers and spins were searched with the learned potential OrbMol-v2. The lowest few of each spin were then relaxed in PBE0-D3(BJ), which also gave the harmonic vibrations. That used x2c-TZVPPall on C and H, and the energies' basis on other atoms.", "energies": "Single points on those structures, each with a search for lower electronic states, in x2c-TZVPPall (quadruple zeta from K on) with added diffuse functions, and with no counterpoise correction. Open shells are unrestricted, and so is a singlet where that lowers it. Each species has the spin that is lowest in ωB97M-V, which is the main method. ωB97M(2) is a double hybrid.", "CCSD(T)": "On restricted Hartree–Fock orbitals, in x2c-TZVPPall, plus MP2's change on going to x2c-QZVPPall with added diffuse functions. Hf to Hg instead have cc-pwCVTZ-PP and cc-pwCVQZ-PP, with core potentials. The valence is correlated, with any shells just under it, and the rest is frozen. It isn't extrapolated to a complete basis.", "thermal_terms": "An ideal gas at 1 bar, of rigid rotors with PBE0-D3(BJ)'s unscaled harmonic vibrations. The entropy of modes under about 100 cm⁻¹ is damped by Grimme's formula. Only one conformer counts, so entropies and free energies of floppy molecules are rough. All the methods share these terms, and the spin–orbit shift.", "charges_and_bond_orders": "Intrinsic charges and spin populations come from the DFT code's own form of intrinsic atomic orbitals, and bond orders are Wiberg–Mayer indices in similar orbitals.", "spin_orbit_coupling": "Only degenerate radicals' first-order lowering is counted, from their PBE0 orbitals, or for a free atom from the DFT code's built-in PBE atom."}, "check_against_measurements": "On 36 measured main-group bond enthalpies (nearly all to H, halogens or alkyls, and none of them to Ga or In), ωB97M-V is off by a mean of 10 kJ/mol (3.1%), and passes the marks that were set beforehand. Its changes between like molecules are 18% off, and 40 of the 40 clear ones have the right sign. The other methods' mean errors are PBE0-D3(BJ) 4.7% on 39, r²SCAN-D4 5.4% on 39, ωB97M(2) 3.3%, CCSD(T) 3.3% on 38. Cases that the two ωB97M functionals were probably fitted to don't count for those.", "check_of_the_search": "Of 139 random reactions that were searched again, with 2.5 times the effort and other random starts, 0 of 263 species and 2 of 32 saddles came out over 4 kJ/mol lower. The largest fall in a barrier was 41 kJ/mol (13%). The reaction enthalpies moved by a mean of 0.1 kJ/mol (0.04%). That leaves out 1 whose repeat hadn't ended.", "products_less_reactants": {"enthalpy_at_298_K_kJ_per_mol": {"ωB97M-V": 437.0, "PBE0-D3(BJ)": 428.6, "r²SCAN-D4": 431.3, "ωB97M(2)": 432.5, "CCSD(T)": 436.3}, "agreement": "The 5 values agree on its sign. They span 8 kJ/mol, or 2% of ωB97M-V's.", "its_parts_kJ_per_mol": {"ωB97M-V electronic energy": 443.7, "spin–orbit shift": -3.7, "PBE0-D3(BJ) zero-point energy": -5.0, "heating to 298 K": 2.0}, "PBE0-D3(BJ)_entropy_at_298_K_J_per_mol_K": 133, "ωB97M-V_Gibbs_energy_at_1_bar_kJ_per_mol": {"298 K": 397, "500 K": 370, "700 K": 342}, "D3(BJ)_dispersion's_part_of_PBE0's_value_kJ_per_mol": 3.4}, "the_broken_bond_in_PBE0-D3(BJ)": {"ligand": "Cl", "distances_Å": {"Zn–Cl": 2.059}, "bond_order": 0.54, "relaxed_force_constant_N_per_m": 277, "ligand's_intrinsic_charge_e": -0.66, "ligand's_Bader_charge_e": -0.55, "electronic_energy_to_part_the_unrelaxed_fragments_kJ_per_mol": 438, "their_relaxation_afterwards_kJ_per_mol": {"the rest": -3, "the ligand": 0}}, "ceilings_on_the_rate": {"method": "A rough ceiling, as no path was searched: the equilibrium constant, times the rate at which the two products would rejoin if every collision of hard spheres 5 Å across did so, and at most kT/h. A barrier to rejoining, a change of spin or the need to line up makes the real rate lower, perhaps by powers of ten. It's the forward rate alone, in the high-pressure limit, so a small molecule at a reactor's pressure can be far slower, and a surface far faster. The rates aren't checked against measurements, and an error of 10 kJ/mol changes one 8-fold at 300 °C. The methods share their entropies, whose error can be tenfold too, and isn't in the spread.", "200 °C": {"log10_of_the_rate_per_s": {"ωB97M-V": -31.3, "PBE0-D3(BJ)": -30.4, "r²SCAN-D4": -30.7, "ωB97M(2)": -30.8, "CCSD(T)": -31.3}, "spread_across_methods_in_powers_of_ten": 0.9, "in_ωB97M-V": {"set_by": "the products' parting", "ΔH_kJ_per_mol": 437, "log10_of_the_prefactor_of_exp(−ΔH/RT)_per_s": 16.9}}, "300 °C": {"log10_of_the_rate_per_s": {"ωB97M-V": -22.9, "PBE0-D3(BJ)": -22.2, "r²SCAN-D4": -22.4, "ωB97M(2)": -22.5, "CCSD(T)": -22.9}, "spread_across_methods_in_powers_of_ten": 0.8, "in_ωB97M-V": {"set_by": "the products' parting", "ΔH_kJ_per_mol": 437, "log10_of_the_prefactor_of_exp(−ΔH/RT)_per_s": 16.9}}, "400 °C": {"log10_of_the_rate_per_s": {"ωB97M-V": -17.0, "PBE0-D3(BJ)": -16.4, "r²SCAN-D4": -16.6, "ωB97M(2)": -16.7, "CCSD(T)": -17.0}, "spread_across_methods_in_powers_of_ten": 0.7, "in_ωB97M-V": {"set_by": "the products' parting", "ΔH_kJ_per_mol": 437, "log10_of_the_prefactor_of_exp(−ΔH/RT)_per_s": 16.9}}}, "species": [{"species": "ZnCl(OSiH3)", "name": "chloro(siloxo)zinc", "formula": "H3ClOSiZn", "spin": "singlet", "starts_relaxed": {"by the learned potential": 32, "by DFT, until clearly higher": 4}, "in_PBE0-D3(BJ)": {"bonds_to_the_centre": [{"ligand": "Cl", "count": 1, "distances_Å": {"Zn–Cl": 2.059}, "bond_order": 0.54, "relaxed_force_constant_N_per_m": 277, "ligand's_intrinsic_charge_e": -0.66}, {"ligand": "OSiH3", "count": 1, "distances_Å": {"Zn–O": 1.743}, "bond_order": 0.42, "relaxed_force_constant_N_per_m": 381, "ligand's_intrinsic_charge_e": -0.74}], "angles_degrees": {"Cl–Zn–O": [177]}, "centre's_charge_e": {"intrinsic": 1.4, "Bader": 1.2}, "dipole_moment_D": 0.23, "highest_filled_level_eV": -8.56, "orbital_gap_eV": 6.95, "zero_point_energy_kJ_per_mol": 79.6, "entropy_at_298_K_J_per_mol_K": 348, "strongest_harmonic_infrared_bands_[cm⁻¹,km/mol]": [[955, 136], [986, 345], [1047, 379], [2190, 277], [2221, 132]], "atoms_Å": "Zn 0.000 0.000 0.000; Cl 1.233 -1.413 -0.851; Si -1.791 1.669 2.026; O -1.046 1.235 0.645; H -0.806 1.930 3.113; H -2.718 0.603 2.500; H -2.571 2.908 1.779"}}, {"species": "Zn(OSiH3)", "name": "(siloxo)zinc", "formula": "H3OSiZn", "spin": "doublet", "⟨S²⟩_in_ωB97M-V": 0.752, "starts_relaxed": {"by the learned potential": 24, "by DFT, until clearly higher": 4}, "in_PBE0-D3(BJ)": {"bonds_to_the_centre": [{"ligand": "OSiH3", "count": 1, "distances_Å": {"Zn–O": 1.799}, "bond_order": 0.41, "relaxed_force_constant_N_per_m": 274, "ligand's_intrinsic_charge_e": -0.83}], "centre's_charge_e": {"intrinsic": 0.83, "Bader": 0.67}, "centre's_intrinsic_spin_population": 0.82, "dipole_moment_D": 2.53, "highest_filled_level_eV": -6.67, "orbital_gap_eV": 3.2, "zero_point_energy_kJ_per_mol": 74.6, "entropy_at_298_K_J_per_mol_K": 316, "strongest_harmonic_infrared_bands_[cm⁻¹,km/mol]": [[954, 131], [986, 325], [1002, 342], [2175, 309], [2203, 136]], "atoms_Å": "Zn 0.000 0.000 0.000; Si -1.433 0.273 -2.859; O -0.674 0.733 -1.499; H -0.611 -0.677 -3.664; H -2.731 -0.405 -2.572; H -1.711 1.471 -3.697"}}, {"species": "Cl", "name": "chlorine atom", "formula": "Cl", "smiles": "[Cl]", "spin": "doublet", "⟨S²⟩_in_ωB97M-V": 0.752}], "run_times": ["search over shapes, conformers and spins, with the learned potential OrbMol-v2, 2 runs (6 to 7 atoms): 22 to 23 s each on 4 vCPUs (AMD EPYC).", "PBE0-D3(BJ) relaxations and vibrations, in the DFT code, 3 runs (1 to 7 atoms): 5 to 343 s each on 4 vCPUs (AMD EPYC, Intel Xeon).", "single points in four functionals, with PBE0's charges and bond orders, in the DFT code, 3 runs (1 to 7 atoms): 7 to 73 s each on 4 vCPUs (AMD EPYC, Intel Xeon).", "CCSD(T) in a triple-zeta basis, and MP2 in a quadruple-zeta one, in the DFT code, 2 runs (6 to 7 atoms): 43 to 68 s each on 8 vCPUs (AMD EPYC).", "CCSD(T) in a triple-zeta basis, and MP2 in a quadruple-zeta one, in the DFT code (1 atoms): 4 s on 4 vCPUs (AMD EPYC).", "PBE0-D3(BJ) single points of the two unrelaxed fragments, in the DFT code (6 atoms): 6 s on 4 vCPUs (AMD EPYC)."]}